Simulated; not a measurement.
{"formula": "La6AuIn2", "space_group": "P-62m", "property": "plasma frequency and Fermi velocity", "method": {"name": "r²SCAN", "program": "The DFT code and BoltzTraP2 26.3.1", "known_error": "In our tests on 28 metals, its plasma frequencies missed the measured ones by 13% in the median and were mostly too high, most of all in the magnets Fe and FeSn, at 1.7 and 2.6 times the measured."}, "notes": ["BoltzTraP2 interpolated the bands from 828 irreducible k-points. The sums over the Fermi surface are at 300 K, without spin–orbit coupling. The plasma frequency is Drude's, unscreened. All electrons are taken to have one mean free path λ, which isn't calculated. Correlations that make electrons heavier are left out.", "These are the figures of the magnetic order that is given, and can change much with that order.", "The remaining notes are on the crystal's structure and ground state.", "r²SCAN can give a metal moments that are too large, or that the real one lacks, and can choose the wrong order."], "caution": "The crystal's structure or ground state is in some doubt; see the notes after the results.", "values": {"plasma_frequency_eV": 2.14, "rms_fermi_velocity_1e5_m_per_s": 2.32, "resistivity_times_mean_free_path_1e-16_ohm_m2": 28.6, "lowest_plasma_frequency_eV": 1.58, "highest_plasma_frequency_eV": 2.95, "resistivity_times_mean_free_path_along_best_axis_1e-16_ohm_m2": 16.9, "resistivity_times_mean_free_path_along_worst_axis_1e-16_ohm_m2": 43.6, "spin_polarisation_of_current_percent": 10}, "structure": {"cell": {"a": 9.252, "c": 3.976}, "sites": [["La", "3f", 0.4016, 0, 0], ["La", "3g", 0.7453, 0, 0.5], ["Au", "1a", 0, 0, 0], ["In", "2d", "1/3", "2/3", 0.5]], "relaxed_in": "r²SCAN", "starting_structure": "a calculated one from the Alexandria database"}, "ground_state": {"method": "r²SCAN", "program": "dft", "energy_above_hull_meV_per_atom": 31, "magnetic_order": "ferrimagnetic", "kind_of_order_is_decided_in_this_method": false}, "notes_on_the_results": {"notes": ["The plasma frequency is 1.58 eV in the ab plane and 2.95 along c, with a root mean square of 2.14.", "The resistivity times λ is 43.6 × 10⁻¹⁶ Ω m² in the ab plane and 16.9 along c, with a harmonic mean of 28.6.", "The mean plasma frequency is 1.59 eV for the majority spin and 1.43 eV for the minority spin, which add in squares. In these sums the two spins have 0.50 and 0.57 states per eV and atom, with root-mean-square velocities of 2.51 and 2.14 × 10⁵ m/s. With one relaxation time, the current's spin polarisation is 10%, in favour of the majority spin.", "The remaining notes are on the crystal's structure and ground state.", "The magnetic order is undecided, since the lowest states are too close to rank with confidence.", "In its magnetic order, a distortion shifts atoms by up to 0.04 Å, which is averaged out in the structure that is given."]}, "run_times": {"this_property": ["r²SCAN single point with band energies, 7 runs (9 atoms, 432 k-points, spin-polarised): from 1.8 min (bands at 54 k-points) to 3.4 min (bands at 828 k-points) on 16 vCPUs (AMD EPYC), summing to 18 min.", "BoltzTraP2, band interpolation and Boltzmann transport, 4 runs (9 atoms): from 4 s (16 bands, 54 irreducible k-points) to 8 s (18 bands, 828 irreducible k-points) on 4 vCPUs (AMD EPYC), summing to 22 s.", "Together these used 4.7 vCPU-hours."]}}